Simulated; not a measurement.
{"formula": "MnInO3", "space_group": "P6_3cm", "property": "dielectric response", "method": {"name": "r²SCAN+U (U = 1.7 eV on Mn) finite displacements for the vibrations and the Born charges, by forces and Berry phases, and HSE06 perturbation theory for the electronic permittivity, at 0 K, in its magnetic order and averaged over that order's domains", "program": "dft", "known_error": "In our tests of this method on magnetic insulators in which HSE06 gave a value, most of them with a U, the electronic permittivity was typically 5% from the measured one (12 crystals, whose mean errors reached 10%), and the static one typically 7% (15, many measured at room temperature, whose mean errors reached 21%)."}, "notes": ["Perturbation theory here doesn't take r²SCAN with spin, so the electronic permittivity is HSE06's, on the same structure.", "The indices and the reflectance, at normal incidence, hold well below the gap and above the vibrations, and the polarisability is by Clausius and Mossotti's relation. A single permittivity is a mean over directions, and the single index and the reflectance follow from the mean electronic permittivity. The principal indices are listed lowest first, and the birefringence is their spread.", "Tensors have x along a and y in the plane of a and b, and a Born tensor is that of the atom at its site's listed position, with a row for each direction of the field. An element's sites are numbered in the structure's order.", "The listed frequencies are harmonic, at Γ and transverse, with each degenerate set given once. Stability away from Γ wasn't calculated.", "The static permittivity is for a cell that keeps its shape, so it leaves out any part from a piezoelectric strain.", "The remaining notes are on the crystal's structure and ground state.", "In our tests on oxides, the gap in r²SCAN with a U missed measured ones by 0.5 eV on average, and was about as often too wide as too narrow.", "r²SCAN+U can choose the wrong magnetic order, or give one to a crystal that really has none."], "caution": "Some of these results are doubtful; see the notes after them.", "structure": {"cell": {"a": 5.912, "c": 11.477}, "sites": [["Mn", "6c", 0.3347, 0, 0], ["In", "2a", 0, 0, 0.228], ["In", "4b", "1/3", "2/3", 0.2634], ["O", "2a", 0, 0, 0.026], ["O", "4b", "1/3", "2/3", 0.4831], ["O", "6c", 0.3097, 0, 0.8348], ["O", "6c", 0.3591, 0, 0.1646]], "relaxed_in": "r²SCAN+U (U = 1.7 eV on Mn)", "starting_structure": "a calculated one from the Materials Project"}, "values": {"static_permittivity": 16.0, "electronic_permittivity": 4.9, "ionic_permittivity": 11.1, "refractive_index": 2.21, "principal_refractive_indices": [2.179, 2.179, 2.285], "birefringence": 0.106, "reflectance_below_the_gap": 0.143, "electronic_polarisability_Å3_per_formula_unit": 7.82, "static_permittivity_tensor": [[15.5, 0, 0], [0, 15.5, 0], [0, 0, 17.0]], "electronic_permittivity_tensor": [[4.75, 0, 0], [0, 4.75, 0], [0, 0, 5.22]], "born_charges_e": [{"site": "Mn", "mean": 3.63, "tensor": [[3.32, 0, -0.34], [0, 3.46, 0], [-0.11, 0, 4.11]]}, {"site": "In1", "mean": 3.56, "tensor": [[3.45, 0, 0], [0, 3.45, 0], [0, 0, 3.77]]}, {"site": "In2", "mean": 3.53, "tensor": [[3.42, -0.12, 0], [0.12, 3.42, 0], [0, 0, 3.74]]}, {"site": "O1", "mean": -2.63, "tensor": [[-3.25, 0, 0], [0, -3.25, 0], [0, 0, -1.37]]}, {"site": "O2", "mean": -2.68, "tensor": [[-3.36, 0.02, 0], [-0.02, -3.36, 0], [0, 0, -1.33]]}, {"site": "O3", "mean": -2.25, "tensor": [[-1.73, 0, -0.2], [0, -1.8, 0], [-0.14, 0, -3.23]]}, {"site": "O4", "mean": -2.25, "tensor": [[-1.76, 0, -0.12], [0, -1.7, 0], [-0.15, 0, -3.29]]}], "infrared_active_frequencies_cm-1": [115, 150, 162, 184, 202, 205, 235, 279, 293, 320, 368, 385, 397, 409, 420, 456, 464, 504, 517, 547, 594, 626, 669], "permittivity_that_each_adds": [0.46, 0.01, 0.36, 0.0, 1.38, 0.0, 0.12, 0.19, 0.12, 4.89, 0.28, 0.02, 1.38, 0.01, 0.04, 0.35, 0.74, 0.0, 0.0, 0.71, 0.01, 0.0, 0.0], "other_optical_frequencies_cm-1": [41, 85, 89, 105, 135, 151, 176, 178, 189, 210, 219, 242, 257, 269, 284, 294, 302, 331, 357, 384, 403, 406, 418, 435, 444, 449, 492, 505, 507, 509, 525, 590, 629, 655, 731], "highest_polar_longitudinal_frequency_cm-1": 739}, "measured": ["The measured highest Raman-active phonon that isn't an LO mode is 680 cm⁻¹, at 10 K, by Raman spectroscopy, on a single crystal (Meier et al., arXiv:1912.04942, 2019).", "A measured frequency includes anharmonicity, which a harmonic one leaves out, and a mode that the measurement doesn't see can lie higher.", "Measured: highest zone-centre phonon 680 cm⁻¹ (hexagonal ferroelectric P6_3cm, 10 K, polarised Raman spectroscopy)."], "ground_state": {"method": "r²SCAN+U", "program": "dft", "energy_above_hull_meV_per_atom": 0, "magnetic_order": "ferrimagnetic"}, "notes_on_the_results": {"notes": ["Of the 11.1 that the ions add to the mean permittivity, 4.89 comes from the vibration at 320 cm⁻¹ (kinetic energy 83% O and 16% Mn), 1.38 from that at 202 cm⁻¹ (45% O, 40% In and 15% Mn) and 1.38 from that at 397 cm⁻¹ (85% O). The lowest vibration that adds 0.1 or more is at 115 cm⁻¹ (85% In and 14% O), and adds 0.46. The polar vibrations' mean frequency, weighted by what each adds and taken over inverse squares, is 267 cm⁻¹.", "The lowest optical vibration's kinetic energy is 75% In and 25% O, and the highest one's 79% O and 21% Mn.", "Where the gap without exact exchange is narrow or closed, as it is here, HSE06's electronic permittivity can be far off.", "Whether it has a gap depends on its magnetic state, since it is a metal in at least one other that was tried.", "For comparison, the crystal was relaxed again and calculated wholly in PBEsol, with a U of 3.9 eV on Mn. Its volume there is 0.2% larger. Its gap on the k-mesh is then 1.03 eV. That gives a mean electronic permittivity of 6.30 and a static one of 17.5, with the lowest vibration at 52 cm⁻¹. That relaxation, and any run in PBEsol with phonons or Berry phases, count in this record's times, but not in its values.", "The remaining notes are on the crystal's structure and ground state.", "The crystal's relaxation began in space group P-3c1 with 30 atoms in the primitive cell, and didn't keep that symmetry."]}, "run_times": {"this_property": ["r²SCAN+U finite-difference Γ-point phonons with their ground state (30 atoms, 64 k-points, spin-polarised): 35 min on 16 vCPUs (AMD EPYC).", "r²SCAN+U single point with Berry-phase polarisation, 91 runs (30 atoms, 196 k-points, spin-polarised): 87 s to 2.5 min each on 16 vCPUs (AMD EPYC), summing to 3.1 h.", "HSE06 single point (30 atoms, 24 k-points, spin-polarised): 37 min on 16 vCPUs (AMD EPYC).", "HSE06 DFPT permittivity and Born charges with their ground state (30 atoms, 24 k-points, further k-points of its own for the field's response, spin-polarised): 19 min on 32 vCPUs (AMD EPYC).", "PBEsol+U single point, 2 runs (30 atoms, 32 k-points, spin-polarised): 35 to 48 s each on 4 vCPUs (AMD EPYC).", "PBEsol+U single point (30 atoms, 120 k-points, spin-polarised): 34 s on 16 vCPUs (AMD EPYC).", "PBEsol+U search for the lowest filling of the orbitals (30 atoms, 9 k-points, spin-polarised, light settings): 21 s on 4 vCPUs (AMD EPYC).", "PBEsol+U relaxation (30 atoms, 32 k-points, spin-polarised, 7 steps): 34 s on 16 vCPUs (AMD EPYC).", "PBEsol+U single point with band energies, 2 runs (30 atoms, 120 k-points, spin-polarised): 49 s (bands at 51 k-points) and 55 s (bands at 15 k-points) on 16 vCPUs.", "PBEsol+U DFPT Γ-point phonons, permittivity and Born charges with their ground state (30 atoms, 81 k-points, further k-points of its own for the field's response, spin-polarised): 8.6 min on 16 vCPUs (AMD EPYC).", "Together these used 82 vCPU-hours."]}}